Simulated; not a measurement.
{"formula": "La4RhCu", "space_group": "P2_1/m", "property": "magnetic ground state among collinear orders", "method": {"name": "r²SCAN", "program": "dft", "known_error": "On metals with no moment on V to Ni or in an f shell in our tests, it told rightly whether a magnet has a net moment or is an antiferromagnet in 4 of 7, gave moments to 7 of 18 that have no magnetic order, and made weak magnets' moments several times too large. Its competing phases and elements may have used any of our builds. Put on one zero, their energies agreed within 0.13 meV per atom in nine of ten, but about one magnetic run in fifty ended in another state."}, "notes": ["The moments are spins alone, and a site's is that within a sphere whose radius is about 0.4 of its atom's shortest bond.", "A label such as La1 counts that element's sites, in the structure's order."], "caution": "Some of these results are doubtful; see the notes after them.", "structure": {"cell": {"a": 6.54, "b": 7.259, "c": 7.934, "beta": 108.03}, "sites": [["La", "2e", 0.058, 0.25, 0.3811], ["La", "2e", 0.0563, 0.25, 0.8963], ["La", "4f", 0.4909, 0.0021, 0.7553], ["Rh", "2e", 0.727, 0.25, 0.0551], ["Cu", "2e", 0.7073, 0.25, 0.5542]], "relaxed_in": "r²SCAN", "starting_structure": "a calculated one from the Alexandria database"}, "values": {"magnetic_order": "antiferromagnetic", "kind_of_order_is_decided_in_this_method": true, "net_moment_μB_per_formula_unit": 0.0, "site_moments_μB": {"La1": [0.07, -0.07], "La2": [0.06, -0.06]}, "list_of_orders": [{"order": "the ground state's order", "energy_meV_per_magnetic_atom": -6.6}, {"order": "no moments", "energy_meV_per_magnetic_atom": 0}]}, "ground_state": {"method": "r²SCAN", "program": "dft", "energy_above_hull_meV_per_atom": 43}, "notes_on_the_results": {"notes": ["By their coarse meshes of k-points, the list's energies can be several meV off.", "Spins are parallel out to 4.09 Å, and opposed in all of the La2–La2 pairs at 4.14 Å and in all of the La1–La2 pairs at 4.19 Å. The spins form alternating (010) layers, 3.6 Å apart. Only some starts reach its moments, and DFT often gives such a metal moments that the real one lacks, so this one's may not be real.", "This is the lowest state found from nine collinear starts. The list's distances and energies, per magnetic atom, are from rougher runs with fewer k-points, on the structure relaxed from parallel spins. With the two compared states relaxed and with the full k-points, this state lies 10.5 meV per magnetic atom below the state without moments. The atoms that count as magnetic here are half of the La."]}}